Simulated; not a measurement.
{"formula": "PuCu2Si2", "space_group": "I4/mmm", "property": "a calculation that gave no result", "of": {"calculation": "a slab", "settings": {"faces": 3, "most_electrons": 2100, "hybrid_electrons": 1200, "states": true, "thickness": 12, "hybrid": false}, "face": "(0 0 1)", "cut": "2 of 2"}, "method": {"name": "a slab, for the crystal as relaxed in r²SCAN", "program": "dft"}, "notes": ["The remaining notes are on the crystal's structure and ground state.", "A partly filled 5f shell has several states in r²SCAN, and a calculation can end in one that is up to 0.1 eV per atom above the lowest, with another gap and another ranking of the magnetic orders. In our tests, r²SCAN's volumes for metals with moments on plutonium ran from 6% too small to 10% too large.", "The ground state's moments on plutonium are the spins alone, without the orbital moments that spin–orbit coupling brings. The real moments on plutonium, and their order, may be quite different, and in many such metals they vanish.", "DFT can miss strong correlation in the 5f bands of plutonium, so the real states at the Fermi level may be quite different.", "r²SCAN can give a metal moments that are too large, or that the real one lacks, and can choose the wrong order."], "caution": "The crystal's structure or ground state is in some doubt; see the notes after the results.", "structure": {"cell": {"a": 4.011, "c": 9.839}, "sites": [["Pu", "2a", 0, 0, 0], ["Cu", "4d", 0, 0.5, 0.25], ["Si", "4e", 0, 0, 0.3804]], "relaxed_in": "r²SCAN", "starting_structure": "a calculated one from the Materials Project"}, "ground_state": {"method": "r²SCAN", "program": "dft", "energy_above_hull_meV_per_atom": 0, "magnetic_order": "antiferromagnetic"}, "notes_on_the_results": {"notes": ["The slab of (0 0 1) gave no values. A run needed more time or memory than it was given.", "The remaining notes are on the crystal's structure and ground state.", "Spin–orbit coupling takes the ground state's density of states at the Fermi level from 0.34 to 0.51 per eV per atom. So large a change may come from a sharp peak, and is then unreliable."]}, "run_times": {"this_calculation": ["The learned potential PET-OMat, first guess at the structure, which DFT may not use (20 atoms): 7 s on 4 vCPUs (AMD EPYC).", "The learned potential PET-OMat, screening and relaxations of candidate slabs, 4 runs: from 57 s (at most 96 atoms, 1 face) to 3.1 min (at most 96 atoms, 7 faces) on 16 vCPUs (AMD EPYC), summing to 7.0 min.", "r²SCAN relaxation in a fixed cell, 2 runs (60 atoms, 25 k-points, spin-polarised, cell with vacuum, 5 steps): 51 to 55 min each on 16 vCPUs (Intel Xeon).", "r²SCAN relaxation in a fixed cell, 2 runs (spin-polarised, cell with vacuum): 2.1 h (60 atoms, 25 k-points, 4 steps) and 3.0 h (40 atoms, 35 k-points, 5 steps) on 32 vCPUs.", "r²SCAN single point, with its SCF unconverged, 6 runs (60 atoms, 49 k-points, spin-polarised, cell with vacuum): 30 min to 3.1 h each on 32 vCPUs, summing to 6.8 h.", "r²SCAN single point, with its SCF unconverged (40 atoms, 70 k-points, spin-polarised, cell with vacuum): 90 min on 16 vCPUs (Intel Xeon).", "r²SCAN single point, out of memory, 3 runs (60 atoms, 49 k-points, spin-polarised, cell with vacuum): 3 s each on 32 vCPUs (Intel Xeon), summing to 9 s.", "r²SCAN relaxation in a fixed cell, with its SCF unconverged, 2 runs (spin-polarised, cell with vacuum): 24 min (40 atoms, 35 k-points) and 59 min (60 atoms, 25 k-points) on 16 vCPUs (Intel Xeon).", "r²SCAN relaxation in a fixed cell, with its SCF unconverged, 2 runs (80 atoms, 20 k-points, spin-polarised, cell with vacuum): 73 to 94 min each on 32 vCPUs (Intel Xeon).", "r²SCAN single point (40 atoms, 70 k-points, spin-polarised, cell with vacuum): 93 min on 32 vCPUs (AMD EPYC).", "r²SCAN single point (20 atoms, 630 k-points, spin-polarised): 6.6 min on 16 vCPUs (AMD EPYC).", "r²SCAN relaxation in a fixed cell, out of memory (80 atoms, 20 k-points, spin-polarised, cell with vacuum): 5 s on 32 vCPUs (Intel Xeon).", "Together these used 596 vCPU-hours."]}}